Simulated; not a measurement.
{"formula": "CrTiF6", "space_group": "P-1", "property": "lattice thermal conductivity", "of": {"temperature_K": 600}, "method": {"name": "the phonons' Boltzmann equation with three-phonon, four-phonon and isotope scattering but none by spins, and wave-like tunnelling between branches, on forces from r²SCAN+U", "program": "The DFT code, phono3py 4.13 and FourPhonon 1.3, with our own scripts for the force constants", "known_error": "Our test against measurement left out runs that failed such a check."}, "notes": ["The crystal is taken as perfectly ordered, and any mixing of its elements on one kind of site, as in a solid solution, would usually lower the conductivity, and greatly if their masses differ widely.", "The forces are those of the antiferromagnetic state that was calculated, at 0 K. Heat that the spins carry is left out, and so is their scattering of phonons. That scattering would lower the lattice's part, above all where the spins are disordered. In our test at 300 K, MnF₂, MnO and MnTe, and NiO and Fe₂O₃ with a U, came out at 0.7 to 1.4 times their measured conductivities, but Cr₂O₃ at 3.4 times.", "An element's sites are numbered in the order in which the structure lists them.", "Wavevectors q are in the reciprocal axes of the conventional cell.", "The remaining notes are on the crystal's structure and ground state.", "In our tests on five chlorides and bromides, the gap in r²SCAN with a U was up to 1.5 eV too narrow. We have tested no fluoride, whose gap may be several eV too narrow.", "r²SCAN+U can choose the wrong magnetic order, or give one to a crystal that really has none.", "With a U, an order of the d orbitals can distort a crystal far more than it really does."], "caution": "Some of these results are doubtful; see the notes after them.", "values": {"conductivity_W_per_m_K": null}, "structure": {"cell": {"a": 4.994, "b": 5.044, "c": 5.373, "alpha": 90.02, "beta": 117.6, "gamma": 119.23}, "sites": [["Cr", "1a", 0, 0, 0], ["Ti", "1g", 0, 0.5, 0.5], ["F", "2i", 0.1145, 0.873, 0.7461], ["F", "2i", 0.125, 0.7521, 0.241], ["F", "2i", 0.4903, 0.3572, 0.2376]], "relaxed_in": "r²SCAN+U (U = 1 eV on Cr and 1.4 eV on Ti)", "starting_structure": "a calculated one from the Open Quantum Materials Database"}, "ground_state": {"method": "r²SCAN+U", "program": "dft", "energy_above_hull_meV_per_atom": 0, "magnetic_order": "antiferromagnetic"}, "notes_on_the_results": {"notes": ["Those differ slightly, which adds to the error of any difference between the runs, and can by itself fail a check.", "The conductivity isn't settled, since the fitted force constants miss the cubic forces by 28.2%, where the limit is 25%. That is a failure of the fit, which in a magnet or a metal can come of the electrons changing their state as the atoms move.", "The solution itself came to 3.85 W/(m K), as a mean over directions. That and the figures below may be far off, and count as no values. The force constants were fitted to the forces in 86 randomly displaced supercells, with Born charges found by perturbation theory with PBEsol+U, on the crystal as relaxed in that, with a U of 2.8 eV on Cr and 4 eV on Ti.", "By direction, the solution came to 3.28 W/(m K) along a, 3.36 along b and 4.31 along c, and its principal values are 3.24, 3.47 and 4.82. The lowest lies 19° from a.", "The heat capacity is 3.13 MJ/(m³ K). In displacements as large as classical thermal motion's, the cubic forces are 27% of the harmonic ones. The strongest bonds set that figure, which says little of a loosely held atom. Over all the modes, most of which carry little heat, the phonons' widths are on average 5.5% of their frequencies. Four-phonon collisions make 15% of the scattering of those that carry the heat.", "Half of the heat is carried by phonons below 90 cm⁻¹, and nine tenths below 370, in a spectrum that reaches 682. Half is carried by free paths of over 5.0 nm, in modes that hold 3.1% of the heat capacity. Half is carried by phonons that are faster than 3.4 km/s, and half by those that live longer than 1.5 ps. These medians follow whichever modes still carry the heat, so more scattering can raise them.", "By frequency, in steps of 50 cm⁻¹ from zero, the shares of the heat are 23, 34, 13, 6, 5, 3, 5, 5 and 4%, with 3% above 450. By branch, counted from the lowest at each wavevector, the first 6 carry 27, 25, 15, 2, 2 and 2%, and the other 18 together 27%.", "These are the 8 modes with the largest shares of the heat on this mesh of 1,331 wavevectors, each with its number of equivalent wavevectors, its frequency, speed and lifetime, and their joint share: branch 3 at q = (1/11, −1/11, 0), ×2, 33 cm⁻¹, 5.6 km/s, 11 ps, 1.3%; branch 3 at q = (0, 0, 1/11), ×2, 37 cm⁻¹, 5.6 km/s, 12 ps, 1.3%; branch 1 at q = (0, 1/11, −1/11), ×2, 15 cm⁻¹, 3.6 km/s, 25 ps, 1.1%; branch 3 at q = (0, 1/11, 0), ×2, 32 cm⁻¹, 4.7 km/s, 12 ps, 1.0%; branch 3 at q = (1/11, 0, −1/11), ×2, 32 cm⁻¹, 5.3 km/s, 8.9 ps, 1.0%; branch 2 at q = (1/11, 0, 0), ×2, 22 cm⁻¹, 3.0 km/s, 26 ps, 0.9%; branch 2 at q = (0, 0, 1/11), ×2, 30 cm⁻¹, 4.7 km/s, 11 ps, 0.9%; branch 2 at q = (1/11, 0, −1/11), ×2, 27 cm⁻¹, 4.4 km/s, 9.7 ps, 0.7%. The modes nearest Γ also stand for the longer waves that the mesh misses, so their shares, and those of the lowest frequencies, depend on the mesh.", "It would be 16% higher without four-phonon scattering, the same with one isotope of each element, and 2% lower by relaxation times, which treat every collision as resisting the flow. Tunnelling between modes gives 19% of it, or 0.73 W/(m K), which is left out of the shares of the heat above. Our own correction for the longest sound waves, which phono3py's mesh samples poorly, gives 6% of the conductivity. In grains of 100 nm, whose walls scatter every phonon, it is 3.52 W/(m K), or 91% as much. That includes 0.73 W/(m K) of tunnelling, which was calculated again with the walls' scattering added to the modes' widths. Of the heat in those grains, tunnelling aside, half is carried below 97 cm⁻¹ and nine tenths below 381, and the lowest three branches carry 64%. With tunnelling, the conductivity within such a grain is 3.03 W/(m K) along a, 3.12 along b and 3.96 along c. Tunnelling isn't calculated again for the mean values without four-phonon scattering and with one isotope of each element, but is held at 0.73 W/(m K).", "By the fitted force constants, the lowest optical mode at Γ is 119 cm⁻¹, with 100% of its kinetic energy on F (53% on F3 and 25% on F2); and the lowest mode of the waves that double the cell, at q = (0, 1/2, 1/2), is 76 cm⁻¹, with 46% of its kinetic energy on F (23% on F1 and 21% on F3), 29% on Cr and 25% on Ti. A mode can be low because its atoms are heavy, so these shares needn't show which atom is held most loosely.", "At 600 K its phonons are strongly damped. Heat then also shifts their frequencies, which is left out, and can change the value by a third or more.", "A separate calculation of its harmonic spectrum, by frozen waves, found no imaginary mode at its own wavevectors.", "The remaining notes are on the crystal's structure and ground state.", "The crystal's relaxation began in space group R-3 with 8 atoms in the primitive cell, and didn't keep that symmetry."]}, "run_times": {"this_property": ["Drawing of randomly displaced supercells: 2 s on 4 vCPUs (AMD EPYC).", "r²SCAN+U single point, 87 runs (spin-polarised): from 32 s (48 atoms, 12 k-points) to 9.2 min (80 atoms, 18 k-points) on 16 vCPUs, summing to 3.3 h.", "r²SCAN+U single point, with its SCF unconverged, 2 runs (80 atoms, spin-polarised): 12 min (2×2×2 k-mesh) and 20 min (12 k-points) on 16 vCPUs.", "r²SCAN+U single point, 2 runs (80 atoms, spin-polarised): 21 min (2×2×2 k-mesh) and 32 min (12 k-points) on 32 vCPUs (AMD EPYC).", "r²SCAN+U single point (80 atoms, 6 k-points, spin-polarised): 22 min on 16 vCPUs (AMD EPYC).", "PBEsol+U single point, 4 runs (16 atoms, spin-polarised): from 9 s (24 k-points, light settings) to 19 s (54 k-points) on 4 vCPUs (AMD EPYC), summing to 53 s.", "PBEsol+U single point (16 atoms, 200 k-points, spin-polarised): 15 s on 16 vCPUs (AMD EPYC).", "PBEsol+U search for the lowest filling of the orbitals, 2 runs (16 atoms, 18 k-points, spin-polarised, light settings): 7 to 49 s each on 4 vCPUs (AMD EPYC).", "PBEsol+U relaxation (16 atoms, 54 k-points, spin-polarised, 8 steps): 16 s on 16 vCPUs (AMD EPYC).", "PBEsol+U single point with band energies, 2 runs (16 atoms, 200 k-points, spin-polarised): 12 s (bands at 29 k-points) and 22 s (bands at 133 k-points) on 16 vCPUs (AMD EPYC).", "PBEsol+U DFPT permittivity and Born charges with their ground state (16 atoms, 72 k-points, further k-points of its own for the field's response, spin-polarised): 65 s on 16 vCPUs (AMD EPYC).", "phono3py and FourPhonon, phonon Boltzmann transport with three-phonon scattering and randomly sampled four-phonon processes, after a fit of force constants to given forces (8 atoms, 1,331 three-phonon q-points): 11 min on 16 vCPUs (AMD EPYC).", "Together these used 100 vCPU-hours."]}}